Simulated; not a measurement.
{"formula": "PbYAgS3", "space_group": "C2/m", "property": "Bader charges", "method": {"name": "r²SCAN, with Bader's analysis of the density", "program": "our DFT code", "known_error": "In our tests on over 100 crystals, our DFT code's and VASP's mean charges of an element differed by 0.01 e in the median, and by about 0.3 e at most, in perchlorates, where our DFT code's match a calculation with all the electrons."}, "notes": ["Sites are numbered by element in the order of the structure's list, and are given only where an element's atoms differ by 0.05 e or more.", "A Bader charge is not an oxidation state: in a salt it's usually smaller, and in an alloy it also counts how the atoms share the space.", "Our own script averages the atoms' charges, and gives any maximum of the density on a bond between two like atoms of a non-metal or metalloid to those atoms.", "The values leave out spin–orbit coupling.", "The remaining notes are on the crystal's structure and ground state.", "r²SCAN puts Cu's and Ag's filled d levels too high, so such a compound's gap is typically 0.6 to 1.1 eV too narrow, and can close.", "With spin–orbit coupling a gap in r²SCAN is usually too narrow, so it needn't be nearer the real one than the gap without."], "structure": {"cell": {"a": 17.318, "b": 3.947, "c": 8.381, "beta": 103.88}, "sites": [["Ag", "4i", 0.0217, 0, 0.7124], ["Pb", "4i", 0.3667, 0, 0.9282], ["Y", "4i", 0.3358, 0, 0.4132], ["S", "2a", 0, 0, 0], ["S", "2d", 0, 0.5, 0.5], ["S", "4i", 0.1723, 0, 0.3607], ["S", "4i", 0.1802, 0, 0.8185]], "relaxed_in": "r²SCAN", "starting_structure": "a calculated one from the Open Quantum Materials Database"}, "values": {"mean_charges_e": {"Ag": 0.38, "Pb": 1.15, "Y": 2.03, "S": -1.19}, "charges_of_unlike_sites_e": {"S1": -0.98, "S2": -1.11, "S3": -1.31, "S4": -1.21}, "mean_basin_volumes_Å3": {"Ag": 20.1, "Pb": 24.1, "Y": 14.4, "S": 26.8}}, "ground_state": {"method": "r²SCAN", "program": "our DFT code", "energy_above_hull_meV_per_atom": 23, "magnetic_order": "none"}, "run_times": {"this_property": ["Our DFT code, r²SCAN single point with Bader charges (12 atoms, 160 k-points): 37 s on 4 vCPUs (Intel Xeon)."]}}